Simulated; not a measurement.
{"formula": "Sr2AgGe", "space_group": "Fm-3m", "property": "plasma frequency and Fermi velocity", "method": {"name": "r²SCAN", "program": "The DFT code and BoltzTraP2 26.3.1", "known_error": "In our tests on 28 metals, its plasma frequencies missed the measured ones by 13% in the median and were mostly too high, most of all in the magnets Fe and FeSn, at 1.7 and 2.6 times the measured."}, "notes": ["BoltzTraP2 interpolated the bands from 72 irreducible k-points. The sums over the Fermi surface are at 300 K, without spin–orbit coupling. The plasma frequency is Drude's, unscreened. All electrons are taken to have one mean free path λ, which isn't calculated. Correlations that make electrons heavier are left out."], "values": {"plasma_frequency_eV": 3.76, "rms_fermi_velocity_1e5_m_per_s": 4.6, "resistivity_times_mean_free_path_1e-16_ohm_m2": 20.5}, "structure": {"cell": {"a": 7.699}, "sites": [["Sr", "8c", 0.25, 0.25, 0.25], ["Ag", "4a", 0, 0, 0], ["Ge", "4b", 0.5, 0.5, 0.5]], "relaxed_in": "r²SCAN", "starting_structure": "a calculated one from the Alexandria database"}, "ground_state": {"method": "r²SCAN", "program": "dft", "energy_above_hull_meV_per_atom": 84, "magnetic_order": "none"}, "notes_on_the_results": {"notes": ["On their own k-mesh, these sums have 0.73 states per eV and atom at the Fermi level."]}, "run_times": {"this_property": ["r²SCAN single point with band energies, 3 runs (4 atoms, 7×7×7 k-mesh): from 8 s (bands at 35 k-points) to 23 s (bands at 320 k-points) on 4 vCPUs (Intel Xeon), summing to 42 s.", "BoltzTraP2, band interpolation and Boltzmann transport, 2 runs (4 atoms, 3 bands): 8 s (35 irreducible k-points) and 8 s (72 irreducible k-points) on 4 vCPUs (Intel Xeon).", "Together these used 3.9 vCPU-minutes."]}}